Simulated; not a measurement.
{"formula": "MgTe", "space_group": "P6_3/mmc", "property": "Seebeck coefficient against doping and temperature", "of": {"carriers": "electrons"}, "method": {"name": "Boltzmann equation at a constant relaxation time, on r²SCAN's bands with spin–orbit coupling and without rVV10", "program": "The DFT code and BoltzTraP2 26.3.1"}, "notes": ["BoltzTraP2 interpolated the bands from 116 k-points that symmetry leaves distinct, and misses further points near the edges by about 1 meV.", "Each mass is that of one parabolic band with as many electrons and the same conductivity or Seebeck coefficient.", "The values without an axis are for grains of all orientations side by side.", "While one sign of carrier conducts, the coefficient depends on how the relaxation time changes with energy, and not on its length. The second set of values has scattering in proportion to the density of states, which in doped crystals missed measurements by more, nearly always falling short, and sometimes had the wrong sign.", "The highest power factor is sought among the dopings of 10¹⁷ to 10²¹ per cm³ that give the coefficient the carriers' own sign, and leave the Fermi level within 0.5 eV of the gap.", "Doping only moves the Fermi level in the static crystal's bands, which is crude at 10²¹ per cm³. Phonon drag and polarons are left out, and whether the crystal can be so doped or so heated isn't calculated.", "The remaining notes are on the crystal's structure and ground state.", "The gap in r²SCAN+rVV10 is typically 20 to 30% too narrow, by our tests.", "With spin–orbit coupling a gap in r²SCAN+rVV10 is usually too narrow, so it needn't be nearer the real one than the gap without."], "caution": "Some of these results are doubtful; see the notes after them.", "values": {"net_doping_per_cm3": [1e+18, 1e+19, 1e+20, 1e+21], "seebeck_coefficient_microvolt_per_K": {"300 K": [-398, -208, -66, null], "600 K": [-488, -293, -120, null], "900 K": [-540, -345, -161, null]}, "seebeck_coefficient_with_scattering_by_density_of_states_microvolt_per_K": {"300 K": [-350, -166, -43, null], "600 K": [-440, -247, -85, null], "900 K": [-492, -296, -119, null]}, "seebeck_coefficient_by_axis_microvolt_per_K": {"a": {"300 K": [-398, -208, -66, null], "600 K": [-488, -293, -120, null], "900 K": [-540, -344, -161, null]}, "c": {"300 K": [-399, -208, -66, null], "600 K": [-489, -293, -120, null], "900 K": [-540, -345, -162, null]}}, "conductivity_over_relaxation_time_1e18_per_ohm_m_s": {"300 K": [0.094, 0.94, 9.1, null], "600 K": [0.092, 0.92, 8.9, null], "900 K": [0.09, 0.9, 8.8, null]}, "conductivity_over_relaxation_time_by_axis_1e18_per_ohm_m_s": {"a": {"300 K": [0.082, 0.81, 7.9, null], "600 K": [0.08, 0.8, 7.8, null], "900 K": [0.078, 0.78, 7.6, null]}, "c": {"300 K": [0.12, 1.2, 11, null], "600 K": [0.12, 1.2, 11, null], "900 K": [0.11, 1.1, 11, null]}}, "undoped_seebeck_coefficient_microvolt_per_K": {"600 K": -491, "900 K": -359}, "undoped_seebeck_coefficient_with_scattering_by_density_of_states_microvolt_per_K": {"600 K": -856, "900 K": -622}, "undoped_seebeck_coefficient_by_axis_microvolt_per_K": {"a": {"600 K": -638, "900 K": -399}, "c": {"600 K": -325, "900 K": -308}}, "undoped_conductivity_over_relaxation_time_1e18_per_ohm_m_s": {"600 K": 7e-05, "900 K": 0.0057}, "undoped_conductivity_over_relaxation_time_by_axis_1e18_per_ohm_m_s": {"a": {"600 K": 5.6e-05, "900 K": 0.0048}, "c": {"600 K": 9.9e-05, "900 K": 0.0076}}, "undoped_carriers_of_each_sign_per_cm3": {"600 K": 560000000000000.0, "900 K": 4.7e+16}, "fermi_level_above_the_conduction_band_bottom_eV": {"300 K": [-0.05, 0.01, 0.16, null], "600 K": [-0.16, -0.04, 0.14, null], "900 K": [-0.29, -0.11, 0.12, null]}, "conductivity_mass_in_electron_masses": {"300 K": [0.3, 0.3, 0.31, null], "600 K": [0.31, 0.31, 0.31, null], "900 K": [0.31, 0.31, 0.32, null]}, "seebeck_mass_in_electron_masses": {"300 K": [0.48, 0.48, 0.48, null], "600 K": [0.48, 0.48, 0.49, null], "900 K": [0.48, 0.48, 0.49, null]}, "highest_power_factor_over_relaxation_time_1e10_W_per_m_K2_s": {"300 K": 4.6, "600 K": 13, "900 K": 23}, "doping_at_that_power_factor_per_cm3": {"300 K": 3e+19, "600 K": 8e+19, "900 K": 1e+20}, "seebeck_coefficient_at_that_power_factor_microvolt_per_K": {"300 K": -131, "600 K": -132, "900 K": -135}, "gap_of_these_bands_eV": 1.16}, "structure": {"cell": {"a": 4.191, "c": 6.839}, "sites": [["Mg", "2a", 0, 0, 0], ["Te", "2c", "1/3", "2/3", 0.25]], "relaxed_in": "r²SCAN+rVV10", "starting_structure": "a calculated one from the Open Quantum Materials Database"}, "ground_state": {"method": "r²SCAN+rVV10", "program": "dft", "energy_above_hull_meV_per_atom": 23, "magnetic_order": "none"}, "notes_on_the_results": {"notes": ["The bands have a gap of 1.16 eV, against a gap of 1.40 eV without spin–orbit coupling.", "Within 0.3 eV of their bottom, the conduction bands have minima at K (2 valleys). Valleys with a barrier of under 15 meV between them count as one.", "The undoped values hang on the gap, and the coefficient above all on the assumption that electrons and holes have the same relaxation time. At 600 and 900 K they hold only for a perfect crystal, since a real one's defects can outnumber so few carriers. At 600 K the coefficient can be tens of μV/K off, since the sums count no state over 18 kT from the Fermi level. At 300 K the gap is too wide for the sums to give them.", "A null Seebeck coefficient at one doping is where the Fermi level would lie over 0.5 eV beyond the gap, which wasn't calculated.", "The remaining notes are on the crystal's structure and ground state.", "The crystal lies 23 meV per atom above another structure of this formula, a measured one (COD 1538744) in space group P6_3mc."], "on_the_method": {"known_error": "In our only tests with gaps over 1 eV in r²SCAN, on three oxides and TiCoSb, whose gaps reach 2.2 eV, it fell short of all 14 measured coefficients, typically by a third."}}, "run_times": {"this_property": ["r²SCAN single point, 2 runs (4 atoms): 4 s (144 k-points) and 6 s (486 k-points) on 4 vCPUs (AMD EPYC).", "r²SCAN single point with band energies, 2 runs (4 atoms, 144 k-points): 3 s (bands at 21 k-points) and 7 s (bands at 65 k-points) on 4 vCPUs (AMD EPYC).", "r²SCAN+SOC single point with band energies, 3 runs (4 atoms, 144 k-points): from 9 s (bands at 73 k-points) to 11 s (bands at 48 k-points) on 4 vCPUs (AMD EPYC), summing to 29 s.", "BoltzTraP2, band interpolation and Boltzmann transport (4 atoms, 6 bands, 116 irreducible k-points): 5 s on 4 vCPUs (AMD EPYC).", "BoltzTraP2, band interpolation and search for valleys (4 atoms, 6 bands, 116 irreducible k-points): 3 s on 4 vCPUs (AMD EPYC).", "Together these used 3.8 vCPU-minutes."]}}